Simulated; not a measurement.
{"formula": "Ag8TeCl6", "space_group": "R-3", "property": "electric field gradients and quadrupole couplings", "method": {"name": "r²SCAN", "program": "dft", "known_error": "In our tests on 74 crystals, 83 quadrupole couplings of various elements lay typically 10% from the measured ones, and within 25% four times in five, though small ones can be far off."}, "notes": ["The gradients are for atoms at rest. Vzz is the tensor's principal value of largest size. A coupling is the size of eQVzz/h, for the isotope's tabulated quadrupole moment Q (Stone, IAEA, INDC(NDS)-0833, 2021). A site's number counts its element's sites in the structure's order.", "Spin–orbit coupling is left out, which can move the gradients at and beside Te. In our tests it moved some heavy elements' by next to nothing, and Bi's in Bi₂Se₃ by over half.", "The remaining notes are on the crystal's structure and ground state.", "r²SCAN puts Cu's and Ag's filled d levels too high, so such a compound's gap is typically 1 to 2 eV too narrow, and can close."], "structure": {"cell": {"a": 10.91, "c": 10.012}, "sites": [["Ag", "6c", 0, 0, 0.2939], ["Ag", "18f", 0.0548, 0.2491, 0.1395], ["Te", "3a", 0, 0, 0], ["Cl", "18f", 0.0233, 0.243, 0.6437]], "relaxed_in": "r²SCAN", "starting_structure": "a calculated one from the Alexandria database"}, "values": {"sites": {"Ag1": {"Vzz_1e21_V_per_m2": 3.46, "asymmetry": 0.0}, "Ag2": {"Vzz_1e21_V_per_m2": -5.68, "asymmetry": 0.53}, "Te": {"Vzz_1e21_V_per_m2": 20.8, "asymmetry": 0.0}, "Cl": {"Vzz_1e21_V_per_m2": 6.04, "asymmetry": 0.45, "Vzz_axis": "towards a neighbouring Ag", "isotope": "35Cl", "quadrupole_coupling_size_MHz": 11.9, "highest_NQR_line_MHz": 6.16}}}, "ground_state": {"method": "r²SCAN", "program": "dft", "energy_above_hull_meV_per_atom": 31, "magnetic_order": "none"}, "notes_on_the_results": {"notes": ["By Löwdin's projections, Cl's p orbital along the axis of Vzz holds 1.82 electrons, and the two across it 1.89 each on average. These counts move charge from anions to cations, so they compare only between sites with like neighbours, and to about 0.03 electron. In our tests an imbalance of under 0.2 electron followed the gradient poorly."]}, "run_times": {"this_property": ["r²SCAN single point with electric field gradients (15 atoms, 128 k-points): 35 s on 4 vCPUs (Intel Xeon).", "r²SCAN single point (15 atoms, 128 k-points): 48 s on 4 vCPUs (Intel Xeon).", "Together these used 5.5 vCPU-minutes."]}}